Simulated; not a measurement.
{"formula": "Cu2CoO3", "space_group": "Pmmn", "property": "Bader charges", "method": {"name": "r²SCAN+U (U = 2.3 eV on Co), with Bader's analysis of the density", "program": "our DFT code", "known_error": "In our tests on over 100 crystals, our DFT code's and VASP's mean charges of an element differed by 0.01 e in the median, and by about 0.3 e at most, in perchlorates, where our DFT code's match a calculation with all the electrons."}, "notes": ["A Bader charge is not an oxidation state: in a salt it's usually smaller, and in an alloy it also counts how the atoms share the space.", "Our own script averages the atoms' charges, and gives any maximum of the density on a bond between two like atoms of a non-metal or metalloid to those atoms.", "The remaining notes are on the crystal's structure and ground state.", "r²SCAN binds monovalent Cu in oxides too weakly against divalent Cu and the metal, by about 0.1 eV for each Cu atom in our test against measurement. So it makes Cu₂O unstable against CuO and Cu, though the real one is stable.", "A non-collinear magnetic order, of which none was calculated, may be lower.", "r²SCAN+U can choose the wrong magnetic order, or give one to a crystal that really has none."], "caution": "The crystal's structure or ground state is in some doubt; see the notes after the results.", "values": {"mean_charges_e": {"Cu": 1.12, "Co": 1.38, "O": -1.21}, "mean_basin_volumes_Å3": {"Cu": 9.7, "Co": 9.2, "O": 10.8}}, "structure": {"origin_choice": 2, "cell": {"a": 3.939, "b": 9.548, "c": 3.236}, "sites": [["Cu", "4e", 0.25, 0.5845, 0.1773], ["Co", "2a", 0.25, 0.25, 0.3353], ["O", "2b", 0.25, 0.75, 0.5088], ["O", "4e", 0.25, 0.0922, 0.8829]], "relaxed_in": "r²SCAN+U (U = 2.3 eV on Co)", "starting_structure": "a measured one from the Crystallography Open Database"}, "ground_state": {"method": "r²SCAN+U", "program": "our DFT code", "energy_above_hull_meV_per_atom": 43, "magnetic_order": "antiferromagnetic"}, "notes_on_the_results": {"notes": ["The remaining notes are on the crystal's structure and ground state.", "The crystal has moments on Cu, which has no U, and in our tests on such compounds the gap in r²SCAN+U was typically a third of HSE06's."]}, "run_times": {"this_property": ["Our DFT code, r²SCAN+U single point with Bader charges (24 atoms, 144 k-points, spin-polarised): 73 s on 16 vCPUs (Intel Xeon)."]}}